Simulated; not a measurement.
{"formula": "Sr2In7", "space_group": "P-3m1", "property": "electric field gradients and quadrupole couplings", "method": {"name": "r²SCAN", "program": "dft", "known_error": "In our tests on 74 crystals, 83 quadrupole couplings of various elements lay typically 10% from the measured ones, and within 25% four times in five, though small ones can be far off."}, "notes": ["The gradients are for atoms at rest. Vzz is the tensor's principal value of largest size. A coupling is the size of eQVzz/h, for the isotope's tabulated quadrupole moment Q (Stone, IAEA, INDC(NDS)-0833, 2021). A site's number counts its element's sites in the structure's order.", "Spin–orbit coupling is left out, which can move the gradients at and beside In. In our tests it moved some heavy elements' by next to nothing, and Bi's in Bi₂Se₃ by over half."], "caution": "Some of these results are doubtful; see the notes after them.", "values": {"sites": {"Sr": {"Vzz_1e21_V_per_m2": 0.89, "asymmetry": 0.0, "isotope": "87Sr", "quadrupole_coupling_size_MHz": 6.56, "highest_NQR_line_MHz": 1.09}, "In1": {"Vzz_1e21_V_per_m2": -3.7, "asymmetry": 0.0, "Vzz_axis": "along c", "isotope": "115In", "quadrupole_coupling_size_MHz": 69.1, "highest_NQR_line_MHz": 11.5}, "In2": {"Vzz_1e21_V_per_m2": 7.18, "asymmetry": 0.85, "Vzz_axis": "at 79° to its shortest bond (to In)", "isotope": "115In", "quadrupole_coupling_size_MHz": 134, "highest_NQR_line_MHz": 21.0}}}, "structure": {"cell": {"a": 6.681, "c": 6.602}, "sites": [["Sr", "2d", "1/3", "2/3", 0.1407], ["In", "1a", 0, 0, 0], ["In", "6i", 0.1787, 0.8213, 0.666]], "relaxed_in": "r²SCAN", "starting_structure": "a calculated one from the Open Quantum Materials Database"}, "ground_state": {"method": "r²SCAN", "program": "dft", "energy_above_hull_meV_per_atom": 17, "magnetic_order": "none"}, "notes_on_the_results": {"notes": ["At In1, a coarser mesh of k-points changes the gradient by 5%.", "By Löwdin's projections, In1's p orbital along the axis of Vzz holds 0.70 electrons, and the two across it 0.70 each on average; In2's p orbital along the axis of Vzz holds 0.58 electrons, and the two across it 0.71 each on average. These counts move charge from anions to cations, so they compare only between sites with like neighbours, and to about 0.03 electron. In our tests an imbalance of under 0.2 electron followed the gradient poorly.", "At Sr, a coarser mesh of k-points may change the gradient by up to a quarter, or by 0.04 × 10²¹ V/m² where it is small.", "Where the asymmetry is near 1, Vzz's sign and axis say little."]}, "run_times": {"this_property": ["r²SCAN single point with electric field gradients, 2 runs (9 atoms): 10 s (900 k-points) and 14 s (1,440 k-points) on 16 vCPUs (AMD EPYC).", "r²SCAN single point (9 atoms, 486 k-points): 34 s on 4 vCPUs (AMD EPYC).", "Together these used 8.7 vCPU-minutes."]}}